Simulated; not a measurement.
{"formula": "CeB4", "space_group": "P4/mbm", "property": "relaxed structure and ground state", "method": {"name": "rev-vdW-DF2", "program": "VASP 6.6.1", "in_general": "The crystal is relaxed with density functional theory in VASP, a plane-wave PAW code, using rev-vdW-DF2, a nonlocal van der Waals functional, with spin. DFT starts from a learned potential's guess (PET-MAD or PET-OMat) where that lies near the starting structure, and from the starting structure too where the guess goes far. A few collinear magnetic orders are tried wherever a moment survives, and the relaxation keeps the starting symmetry unless such an order lowers it. All this is at 0 K, for perfectly ordered crystals, without zero-point energy, spin–orbit coupling or a Hubbard U. VASP gives the energies, forces and stresses, and our own optimiser moves the atoms and the cell, with the stress corrected for the finite cutoff."}, "notes": ["Ce's 4f electrons are in the valence. Functionals often place such levels poorly, and we haven't tested rev-vdW-DF2 on them."], "structure": {"cell": {"a": 7.163, "c": 4.067}, "sites": [["Ce", "4g", 0.187, 0.687, 0], ["B", "4e", 0, 0, 0.2016], ["B", "4h", 0.4119, 0.9119, 0.5], ["B", "8j", 0.0387, 0.1763, 0.5]], "relaxed_in": "rev-vdW-DF2", "starting_structure": "a measured one from the Crystallography Open Database", "before_relaxation": {"space_group": "P4/mbm", "cell": {"a": 7.203, "c": 4.101}, "sites": [["Ce", "4g", 0.1855, 0.6855, 0], ["B", "4e", 0, 0, 0.202], ["B", "4h", 0.412, 0.912, 0.5], ["B", "8j", 0.0388, 0.1745, 0.5]]}}, "values": {"volume_Å3_per_atom": 10.44, "density_g_per_cm3": 5.84, "formation_energy_eV_per_atom": -0.632, "band_gap_eV": 0.0, "magnetic_order": "none"}, "measured": ["Measured at an unlisted temperature: a = 7.203 Å and c = 4.101 Å (Zeitschrift für Naturforschung B 62, 896, 2007; COD 7209492). The relaxed volume is 1.9% smaller. In the measured cell, the relaxed fractional coordinates put every atom within 0.02 Å of its measured place."], "notes_on_the_results": {"notes": ["Relaxed CeB₄: space group P4/mbm, 20 atoms in the primitive cell, 10.44 Å³ per atom, 5.84 g/cm³", "Neighbours: Ce has 18 B at 2.74 to 3.05 Å and 5 Ce (4 at 3.69 and 1 at 3.79 Å). B1 has 5 B (1 at 1.64 and 4 at 1.77 Å) and 4 Ce at 2.74 Å. B2 has 3 B (2 at 1.72 and 1 at 1.79 Å) and 6 Ce (4 at 2.92 and 2 at 3.05 Å). B3 has 5 B (1 at 1.72, 2 at 1.77 and 2 at 1.83 Å) and 4 Ce (2 at 2.78 and 2 at 2.83 Å).", "Formation energy: −0.632 eV per atom, from fcc Ce (space group Fm-3m) and α-rhombohedral B (space group R-3m).", "Magnetism: no moments survive from a start with parallel spins.", "Band gap (rev-vdW-DF2): none, so it is a metal. The density of states at the Fermi level, averaged over about 0.1 eV, is 0.68 per eV per atom."]}, "run_times": {"this_calculation": ["VASP, rev-vdW-DF2 single point, 2 runs (20 atoms): 77 s (24 k-points, spin-polarised, light settings) and 2.3 min (216 k-points) on 32 vCPUs.", "The learned potential PET-OMat, finite-difference Hessian to precondition DFT's relaxation (20 atoms): 12 s on 4 vCPUs (AMD EPYC).", "VASP, rev-vdW-DF2 relaxation (20 atoms, 80 k-points, 4 steps): 2.5 min on 32 vCPUs (AMD EPYC).", "VASP, rev-vdW-DF2 single point with band energies (20 atoms, 216 k-points, bands at 77 k-points): 2.6 min on 32 vCPUs (AMD EPYC).", "Together these used 4.7 vCPU-hours."]}}